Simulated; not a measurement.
{"formula": "Lu5GaS9", "space_group": "P-1", "property": "point defect", "of": {"defect": "S vacancy", "site": ["S", "2i", 0.0869, 0.9819, 0.8147]}, "method": {"name": "DD-RSH-CAM supercell at one k-point, with the atoms held where r²SCAN left them after a search in PBEsol, and corrected for its size", "program": "VASP 6.6.1, with our DFT code for the band gap and the permittivities, and pydefect 0.10.1 for the correction", "known_error": "Seven anion vacancies' levels were 0.2 eV from measured ones on average."}, "notes": ["The remaining notes are on the crystal's structure and ground state.", "The gap in r²SCAN is typically 20 to 30% too narrow, by our tests."], "caution": "Some of these results are doubtful; see the notes after them.", "structure": {"cell": {"a": 7.745, "b": 10.045, "c": 10.147, "alpha": 106.29, "beta": 100.27, "gamma": 101.86}, "sites": [["Lu", "2i", 0.0358, 0.1891, 0.4565], ["Lu", "2i", 0.1375, 0.8537, 0.2227], ["Lu", "2i", 0.2486, 0.4896, 0.0101], ["Lu", "2i", 0.3097, 0.8218, 0.8782], ["Lu", "2i", 0.361, 0.1575, 0.7668], ["Ga", "2i", 0.3772, 0.5978, 0.4747], ["S", "2i", 0.0484, 0.6678, 0.9572], ["S", "2i", 0.0869, 0.9819, 0.8147], ["S", "2i", 0.1396, 0.3217, 0.7359], ["S", "2i", 0.1884, 0.6634, 0.6097], ["S", "2i", 0.2324, 0.0038, 0.4942], ["S", "2i", 0.3258, 0.3508, 0.3996], ["S", "2i", 0.3493, 0.6766, 0.2794], ["S", "2i", 0.418, 0.9923, 0.1545], ["S", "2i", 0.4801, 0.3338, 0.0393]], "relaxed_in": "r²SCAN", "starting_structure": "a measured one from the Crystallography Open Database"}, "values": {"host_band_gap_eV": 3.3, "stable_charges": [2, 1, 0], "further_charges_may_be_stable": true, "transition_levels": [{"charges": "+2/+1", "above_valence_band_eV": 2.13, "below_conduction_band_eV": 1.17}, {"charges": "+1/0", "above_valence_band_eV": 2.8, "below_conduction_band_eV": 0.5}]}, "ground_state": {"method": "r²SCAN", "program": "our DFT code", "energy_above_hull_meV_per_atom": 0, "magnetic_order": "none"}, "notes_on_the_results": {"notes": ["Charges from +2 to 0 were calculated, in a supercell of 60 atoms whose images lie 11.4 Å apart. There, at one mean-value k-point, away from Γ, VASP relaxed eight defect structures with PBEsol, and then, with r²SCAN, the best at each charge that the defect held. A relaxation stops, often at its first step in the second functional, once it is predicted to gain under 4 meV more in the first or 8 meV in the second, and that gain is counted. One that runs out of steps may have up to 50 meV left. The size correction (after Kumagai and Oba) uses a static permittivity of 12.2 to 13.5 by axis. Of three sites it is on the one that is lowest at a charge of +2, by 0.00 and 0.12 eV in PBEsol. Its other charges were started only there, and on another site its levels may differ. Of the nine sites that S has, only three were calculated.", "VASP then ran DD-RSH-CAM on three of the defect's structures and on the perfect cell, with the atoms held. Those are the states that were stable in r²SCAN or might become so, and the hybrid hasn't tested any other charge. The valence-band top is the perfect cell's highest level, moved by r²SCAN's step from its k-point to the true top, and the gap of 3.3 eV is DD-RSH-CAM's by our DFT code. DD-RSH-CAM's share of exact exchange falls from 100% at short range to 18% at long range, which is the inverse of the crystal's electronic permittivity, and is half way between at 0.4 Å.", "As the Fermi level rises through the gap, the defect's charge goes from +2 to +1, then 0. (+2/+1) lies 2.13 eV above the valence-band top and 1.17 eV below the conduction-band bottom. (+1/0) lies 2.80 eV above the valence-band top and 0.50 eV below the conduction-band bottom. No negative state was found to be stable in the gap.", "Counting from the valence-band top, the study from r²SCAN's energies, in HSE06's gap of 2.8 eV, has (+2/+1) at 1.77 eV; (+1/0) at 2.46 eV. That puts (+2/+1) 0.98 eV and (+1/0) 0.30 eV below HSE06's conduction-band bottom.", "At a charge of +2, its 4 nearest Lu (at first 2.68 to 2.70 Å away) move about 0.3 Å outwards. At a charge of +1, with one unpaired electron and 75% of the atoms' spin on four Lu, its 4 nearest Lu (at first 2.68 to 2.70 Å away) move about 0.15 Å outwards. At a charge of 0, its 4 nearest Lu (at first 2.68 to 2.70 Å away) move by under 0.05 Å on average.", "No run was made at a negative charge, since the search stops where PBEsol shows no level of the defect's own for more electrons, so such a state isn't ruled out."]}, "run_times": {"this_property": ["Our DFT code, r²SCAN DFPT permittivity and Born charges with their ground state (30 atoms, 36 k-points, further k-points of its own for the field's response): 4.8 min on 16 vCPUs (Intel Xeon).", "Our DFT code, RPA@r²SCAN dielectric matrix at one q-point with its ground state (30 atoms, 1 k-point, 2,994 empty bands, 100 eV screening cutoff): 3.0 min on 16 vCPUs (Intel Xeon).", "Our DFT code, DD-RSH-CAM single point (30 atoms, 12 k-points): 4.6 min on 32 vCPUs (Intel Xeon).", "Our DFT code, r²SCAN single point (30 atoms, 12 k-points): 46 s on 4 vCPUs (Intel Xeon).", "Our DFT code, HSE06 single point (30 atoms, 12 k-points): 3.4 min on 32 vCPUs (Intel Xeon).", "Our DFT code, r²SCAN single point with band energies (30 atoms, 36 k-points, bands at 4 k-points): 12 s on 16 vCPUs (AMD EPYC).", "Our DFT code, r²SCAN DFPT Γ-point phonons, permittivity and Born charges with their ground state (30 atoms, 36 k-points, further k-points of its own for the field's response): 5.4 min on 16 vCPUs (AMD EPYC).", "pydefect, finite-size charge corrections, 10 runs: 2 to 3 s each on 4 vCPUs (AMD EPYC), summing to 25 s.", "Its runs, timed or not, include those on the perfect crystal, and the semilocal search for the defect's structures."]}}